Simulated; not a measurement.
{"capacitor": "A film of polar (Pca2₁) Hf₀.₅Zr₀.₅O₂ (111), 6 cation planes thick, at the polar bulk's lattice, between Ru(0001) electrodes, with Zr in place of all the outermost cations at the top face", "model": "It's a periodic stack at 0 K, which starts as one domain with abrupt, coherent interfaces, though the search may move their outermost anions. One slab of the electrode joins the film's top to the next image's bottom, which shorts the capacitor. The cell's area is 45.3 Å², each plane has 4 of the film's cations, and the electrodes are strained onto it. The alloy is one ordered arrangement, with the same composition in every layer, so its gap can differ from a random alloy's. Unless a change is named, the film starts stoichiometric, with each face ending in a whole plane of O, one for each outermost cation. Its polar axis is at about 55° to its normal. Polarisation is counted from the cubic fluorite's, with every O kept between its two planes of cations.", "method": "Plane-wave PAW DFT in VASP 6.6.1 at 520 eV, with 4 irreducible k-points, Gaussian smearing of 0.15 eV and no spin. For each face the learned potential PET-MAD proposed structures, from a basin-hopping search of the registry and the outermost atoms' places, at one orientation of the electrode. Where it found several low ones, they were ranked by three DFT steps each, in a film of 4 cation planes whose middle was held as in the bulk. The whole stack's atoms and its third cell vector were then relaxed in r²SCAN+rVV10, with PET-MAD proposing the steps. Every other method is a single point on that structure. A barrier is the distance from the Fermi level to the film's band edge, extrapolated to its outermost cations along the straight line of the electrostatic potential at its middle's atoms, whose slope is the field. In a polar (001) fluorite that line is fitted with a tail from each face, which falls to 31% a plane, so its field is the one that the middle would have without the faces' distortions. r²SCAN+rVV10's edges are those of a crystal that repeats the film's middle, on a Γ-centred mesh and without spin–orbit coupling. Each other method's edges are those, moved by its difference from r²SCAN+rVV10 in the bulk. r²SCAN+rVV10, PBEsol, LDA and RPBE, whose gaps are too small, are each self-consistent in the whole stack, as is TASK, whose gap is wider. The values with HSE06's edges keep r²SCAN+rVV10's potential and Fermi level in the stack. The polarisation is the Berry phase of the crystal that repeats the middle, and the displacement field adds the electrons' response to the film's field, by PBEsol's optical permittivity. A layer's offset is null where it lacks a fifth or more of the bulk's anions. A contact is a pair within 1.2 times the sum of its covalent radii, and isn't a bond where anions lie between two metals.", "known_errors": "These ideal interfaces miss our marks against measured ones, which are rough, oxidised and full of defects. Our 52 barriers with HSE06's edges are a mean of 0.6 eV (28%) off, counting three that we couldn't calculate as wholly wrong, and their changes between electrodes 0.47 eV (94%), with 71% of signs right. In GaN the Fermi level always came out too near the valence band, by up to 1.2 eV. In our own tests, HSE06 in the whole stack differed from its edges alone by a mean of 0.15 eV, and by up to 0.7 (25%). An electrode twice as thick moved two stacks' barriers by up to 0.07 eV (3%), and Quantum ESPRESSO matched VASP's PBEsol barriers to a mean of 0.01 eV (under 1%). The barriers' changes on switching also miss our mark. Eight are a mean of 0.7 eV (130%) from measured ones, which is worse than guessing no change. SrRuO₃'s screening length on BaTiO₃ is 2.1 and 3.4 times two measured ones. An electrode twice as thick moved two stacks' changes by 0.05 eV (14 and 10%). The four built-in voltages that we checked against measurements were a mean of 1.3 V (about 190%) off, and two had the wrong sign. These energies have no measured values to be checked against. Faces of nearly the same energy can have very different barriers, and the search can miss a lower one. Between HfO₂, Hf₀.₅Zr₀.₅O₂ and ZrO₂ on one electrode, beyond the usual shift between those films, 30% of the barriers differed by over 0.25 eV (14% of their mean), and the worst by 2.5 eV, which can reverse the change on switching. So such a difference may come from the face that was found, and not from the film or electrode.", "numerical_checks": {"polarised_upwards": "The relaxation took 5 DFT points, and left a largest force of 0.026 eV/Å. A single point with spin, repeated with a tighter tolerance as it hadn't settled, ended with no moment over 0.05 µB. A finer k-mesh moves PBEsol's barriers by up to 0.004 eV (0.1% of its gap), and the voltage across the film from 0.258 to 0.253 V (by 2%).", "polarised_downwards": "The relaxation took 5 DFT points, and left a largest force of 0.018 eV/Å. A single point with spin ended with no moment over 0.05 µB. A finer k-mesh moves PBEsol's barriers by up to 0.008 eV (0.2% of its gap), and the voltage across the film from -0.166 to -0.160 V (by 3%)."}, "the_film's_bulk": {"lattice": "stress-free", "atoms_in_its_cell": 12, "that_cell's_r²SCAN+rVV10_edges_A": [5.245, 5.035, 5.057], "angles_deg": [90.0, 90.0, 90.0], "gaps_eV": {"r²SCAN+rVV10": 4.59, "PBEsol": 4.03, "LDA": 3.97, "RPBE": 4.14, "TASK": 5.33, "HSE06": 5.75}, "the_polar_phase's_r²SCAN+rVV10_polarisation_across_the_film_uC_per_cm2": 31.9, "its_PBEsol_optical_permittivity": 5.31}, "the_electrodes": {"crystal": "hcp Ru", "face": "Ru(0001)", "r²SCAN+rVV10_bulk_a_b_c_A": [2.699, 2.699, 4.255], "principal_strains_to_fit_the_film_percent": [2.6, -0.1], "atomic_planes": 6, "atoms_in_its_first_plane": {"Ru": 7}}, "on_switching": {"about": "Each polarity has its own lowest interfaces, so these include any change in their bonding or registry, which a real electrode may not follow. The effective screening length is ε₀ times the barrier's change over the displacement field's, and is negative where that bonding outweighs the imperfect screening.", "the_bottom_electrode": {"electron_barrier_with_the_polarisation_pointing_away_less_towards_it_eV": {"r²SCAN+rVV10": -0.19, "PBEsol": -0.18, "LDA": -0.17, "RPBE": -0.18, "TASK": -0.21, "the_methods_agree_in_sign": "yes", "PBEsol_on_a_finer_k-mesh": -0.17}, "r²SCAN+rVV10_effective_screening_length_A": -0.024}, "the_top_electrode": {"electron_barrier_with_the_polarisation_pointing_away_less_towards_it_eV": {"r²SCAN+rVV10": -0.28, "PBEsol": -0.25, "LDA": -0.24, "RPBE": -0.25, "TASK": -0.29, "the_methods_agree_in_sign": "yes", "PBEsol_on_a_finer_k-mesh": -0.25}, "r²SCAN+rVV10_effective_screening_length_A": -0.034}, "built-in_voltage_as_the_top's_electron_barrier_less_the_bottom's_interpolated_to_no_displacement_field_V": {"r²SCAN+rVV10": 0.03, "PBEsol": 0.04, "LDA": 0.04, "RPBE": 0.04, "TASK": 0.03, "the_methods_agree_in_sign": "too close to tell"}, "mean_of_the_two_electron_barriers_upwards_less_downwards_eV": {"r²SCAN+rVV10": 0.04, "PBEsol": 0.04, "LDA": 0.03, "RPBE": 0.04, "TASK": 0.04, "the_methods_agree_in_sign": "too close to tell"}, "energy_polarised_upwards_less_downwards_J_per_m2": {"r²SCAN+rVV10": -0.03, "PBEsol": -0.03, "LDA": -0.03, "RPBE": -0.01, "the_methods_agree_in_sign": "too close to tell", "PBEsol_on_a_finer_k-mesh": -0.03}, "r²SCAN+rVV10_voltage_on_the_top_electrode_that_would_make_both_equally_stable_to_first_order_V": 0.05}, "what_the_change_does": {"about": "These are against the same capacitor with no change. The changed face was searched afresh, so they include any change in its reconstruction or registry, which can outweigh a small change's own effect.", "without_the_change": "It stays polar, with 109% of the bulk's polarisation across its middle.", "polarised_upwards": {"outcome": "It stays polar, with 111% of the bulk's polarisation across its middle.", "shift_of_the_top's_electron_barrier_eV": {"r²SCAN+rVV10": 0.07, "PBEsol": 0.07, "LDA": 0.07, "RPBE": 0.08, "TASK": 0.07, "the_methods_agree_in_sign": "yes"}}, "polarised_downwards": {"outcome": "It stays polar, with 109% of the bulk's polarisation across its middle.", "shift_of_the_top's_electron_barrier_eV": {"r²SCAN+rVV10": 0.01, "PBEsol": 0.01, "LDA": 0.02, "RPBE": 0.02, "TASK": 0.0, "the_methods_agree_in_sign": "too close to tell"}}}, "polarised_upwards": {"outcome": "It stays polar, with 111% of the bulk's polarisation across its middle.", "between_the_outermost_cation_planes_A": 14.75, "barriers_at_the_bottom_and_top_eV": {"HSE06's edges on r²SCAN+rVV10's line-up": {"for_electrons": [2.25, 2.52], "for_holes": [3.49, 3.22]}, "r²SCAN+rVV10": {"for_electrons": [1.83, 2.1], "for_holes": [2.75, 2.48]}, "PBEsol": {"for_electrons": [1.56, 1.82], "for_holes": [2.45, 2.19]}, "LDA": {"for_electrons": [1.51, 1.76], "for_holes": [2.46, 2.21]}, "RPBE": {"for_electrons": [1.63, 1.89], "for_holes": [2.5, 2.24]}, "TASK": {"for_electrons": [2.19, 2.47], "for_holes": [3.13, 2.84]}, "PBEsol_on_a_finer_k-mesh": {"for_electrons": [1.56, 1.81], "for_holes": [2.45, 2.2]}}, "upward_field_in_the_film_MV_per_cm": {"r²SCAN+rVV10": 1.9, "PBEsol": 1.7, "LDA": 1.7, "RPBE": 1.8, "TASK": 1.9}, "r²SCAN+rVV10_in_the_middle": {"upward_polarisation_of_its_structure_at_no_field_uC_per_cm2": 35.4, "upward_displacement_field_uC_per_cm2": 36.3, "strain_across_the_film_percent": 0.0}, "r²SCAN+rVV10_cation_planes_from_the_bottom": {"height_A": [0.0, 2.96, 5.91, 8.86, 11.81, 14.75], "cations'_offset_above_their_layer's_anions_A": [0.16, 0.19, 0.18, 0.18, 0.18, 0.23], "that_offset_in_the_bulk_A": [0.17, 0.17, 0.17, 0.17, 0.17, 0.17], "states_at_the_Fermi_level_per_eV_and_cation": [0.091, 0.0053, 0.00026, 0.00034, 0.0061, 0.11], "nearest_phase_of_each_layer": ["polar upwards", "polar upwards", "polar upwards", "polar upwards", "polar upwards", "polar upwards, but distorted"], "cations'_mean_Bader_charge_e": [2.57, 2.67, 2.67, 2.67, 2.67, 2.52]}, "r²SCAN+rVV10_interfaces": {"bottom": {"outermost_cations_to_the_electrode's_first_plane_A": 2.89, "that_plane's_buckling_A": 0.15, "outermost_non-metals'_heights_beyond_those_cations_A": {"O": [0.73, 0.79, 0.83, 0.98]}, "contacts_from_the_film_to_the_electrode": [{"pair": "O–Ru", "per_nm2": 11.0, "shortest_and_mean_A": [1.98, 2.18]}, {"pair": "Zr–Ru", "per_nm2": 17.7, "shortest_and_mean_A": [2.96, 3.44]}, {"pair": "Hf–Ru", "per_nm2": 15.5, "shortest_and_mean_A": [3.0, 3.43]}], "Bader_charge_of_the_electrode's_nearer_half_e_per_nm2": 1.37, "outermost_non-metals'_mean_Bader_charges_e": {"O": -1.24}, "search": "Of 192 structures relaxed on PET-MAD, no other was distinct and low enough to try in DFT."}, "top": {"outermost_cations_to_the_electrode's_first_plane_A": 2.8, "that_plane's_buckling_A": 0.15, "outermost_non-metals'_heights_beyond_those_cations_A": {"O": [-0.35, 0.68, 0.74, 0.8]}, "contacts_from_the_film_to_the_electrode": [{"pair": "O–Ru", "per_nm2": 6.6, "shortest_and_mean_A": [2.03, 2.09]}, {"pair": "Zr–Ru", "per_nm2": 30.9, "shortest_and_mean_A": [2.97, 3.36]}], "Bader_charge_of_the_electrode's_nearer_half_e_per_nm2": -0.74, "outermost_non-metals'_mean_Bader_charges_e": {"O": -1.28}, "search": "PET-MAD relaxed 192 structures, and DFT tried 4. In J/m² over the chosen one they had 0.02, 0.00, 0.11, 0.27 in r²SCAN+rVV10, roughly, and -0.01, 0.00, 0.07, 0.29 on PET-MAD."}}, "r²SCAN+rVV10_structure": {"formula": "O48Hf10Zr14Ru42", "cell_A": [[-3.486, 6.227, 0.0], [-7.27, 0.0, 0.0], [1.105, -1.249, 30.865]], "only_these_atoms_are_printed": "those from 0.7 Å inside the outermost cations' planes to 3.7 Å outside", "atoms_x_y_z_A": "Ru -7.82 4.69 -2.95; Ru -5.79 2.94 -2.95; Ru -3.77 1.14 -2.92; Ru -6.30 0.36 -2.90; Ru -1.16 1.99 -2.88; Ru -3.25 3.82 -2.83; Ru -5.30 5.58 -2.80; O -7.80 4.44 -0.98; O -1.07 1.62 -0.83; O -5.63 1.06 -0.79; O -3.27 4.18 -0.73; O -5.45 5.34 -0.43; Hf -3.52 6.18 -0.10; Zr -5.18 3.18 -0.06; Zr -7.33 6.20 -0.03; Hf -8.94 3.22 0.20; O -3.50 2.00 0.52; O -5.00 5.52 14.18; O -8.61 3.54 14.40; Zr -6.72 4.28 14.64; Zr -3.21 4.28 14.73; Zr -1.05 1.31 14.79; Zr -4.87 1.37 14.84; O -6.53 0.13 15.43; O -2.93 1.73 15.49; O -5.00 3.41 15.55; Ru -5.88 0.44 17.47; Ru -3.08 1.42 17.52; Ru -7.26 4.96 17.54; Ru -7.81 2.35 17.56; Ru -5.20 3.25 17.57; Ru -4.61 5.86 17.59; Ru -2.51 4.09 17.62"}}, "polarised_downwards": {"outcome": "It stays polar, with 109% of the bulk's polarisation across its middle.", "between_the_outermost_cation_planes_A": 14.75, "barriers_at_the_bottom_and_top_eV": {"HSE06's edges on r²SCAN+rVV10's line-up": {"for_electrons": [2.44, 2.25], "for_holes": [3.3, 3.5]}, "r²SCAN+rVV10": {"for_electrons": [2.02, 1.82], "for_holes": [2.56, 2.76]}, "PBEsol": {"for_electrons": [1.74, 1.57], "for_holes": [2.28, 2.44]}, "LDA": {"for_electrons": [1.68, 1.52], "for_holes": [2.28, 2.45]}, "RPBE": {"for_electrons": [1.8, 1.64], "for_holes": [2.32, 2.49]}, "TASK": {"for_electrons": [2.4, 2.18], "for_holes": [2.92, 3.14]}, "PBEsol_on_a_finer_k-mesh": {"for_electrons": [1.73, 1.57], "for_holes": [2.29, 2.45]}}, "upward_field_in_the_film_MV_per_cm": {"r²SCAN+rVV10": -1.3, "PBEsol": -1.1, "LDA": -1.1, "RPBE": -1.1, "TASK": -1.5}, "r²SCAN+rVV10_in_the_middle": {"upward_polarisation_of_its_structure_at_no_field_uC_per_cm2": -34.8, "upward_displacement_field_uC_per_cm2": -35.5, "strain_across_the_film_percent": 0.0}, "r²SCAN+rVV10_cation_planes_from_the_bottom": {"height_A": [0.0, 2.93, 5.88, 8.83, 11.78, 14.75], "cations'_offset_above_their_layer's_anions_A": [-0.23, -0.18, -0.18, -0.18, -0.19, -0.17], "that_offset_in_the_bulk_A": [-0.17, -0.17, -0.17, -0.17, -0.17, -0.17], "states_at_the_Fermi_level_per_eV_and_cation": [0.12, 0.0063, 0.00035, 0.00026, 0.0053, 0.087], "nearest_phase_of_each_layer": ["polar downwards, but distorted", "polar downwards", "polar downwards", "polar downwards", "polar downwards", null], "cations'_mean_Bader_charge_e": [2.52, 2.67, 2.67, 2.67, 2.67, 2.58]}, "r²SCAN+rVV10_interfaces": {"bottom": {"outermost_cations_to_the_electrode's_first_plane_A": 2.8, "that_plane's_buckling_A": 0.16, "outermost_non-metals'_heights_beyond_those_cations_A": {"O": [-0.31, 0.65, 0.74, 0.79]}, "contacts_from_the_film_to_the_electrode": [{"pair": "O–Ru", "per_nm2": 6.6, "shortest_and_mean_A": [2.04, 2.09]}, {"pair": "Zr–Ru", "per_nm2": 17.7, "shortest_and_mean_A": [2.95, 3.4]}, {"pair": "Hf–Ru", "per_nm2": 13.3, "shortest_and_mean_A": [2.99, 3.29]}], "Bader_charge_of_the_electrode's_nearer_half_e_per_nm2": -0.76, "outermost_non-metals'_mean_Bader_charges_e": {"O": -1.27}, "search": "PET-MAD relaxed 192 structures, and DFT tried 4. In J/m² over the chosen one they had 0.00, 0.05, 0.06, 0.30 in r²SCAN+rVV10, roughly, and 0.00, 0.02, 0.09, 0.31 on PET-MAD."}, "top": {"outermost_cations_to_the_electrode's_first_plane_A": 2.9, "that_plane's_buckling_A": 0.15, "outermost_non-metals'_heights_beyond_those_cations_A": {"O": [0.74, 0.82, 0.86, 0.99]}, "contacts_from_the_film_to_the_electrode": [{"pair": "O–Ru", "per_nm2": 11.0, "shortest_and_mean_A": [1.98, 2.18]}, {"pair": "Zr–Ru", "per_nm2": 33.1, "shortest_and_mean_A": [2.97, 3.45]}], "Bader_charge_of_the_electrode's_nearer_half_e_per_nm2": 1.4, "outermost_non-metals'_mean_Bader_charges_e": {"O": -1.25}, "search": "PET-MAD relaxed 192 structures, and DFT tried 2. In J/m² over the chosen one they had 0.00, 0.00 in r²SCAN+rVV10, roughly, and 0.00, 0.00 on PET-MAD."}}, "r²SCAN+rVV10_structure": {"formula": "O48Zr14Hf10Ru42", "cell_A": [[-3.486, 6.227, 0.0], [-7.27, 0.0, 0.0], [1.663, 1.411, 30.876]], "only_these_atoms_are_printed": "those from 0.7 Å inside the outermost cations' planes to 3.7 Å outside", "atoms_x_y_z_A": "Ru -8.19 2.15 -2.87; Ru -6.10 0.39 -2.84; Ru -2.90 3.89 -2.82; Ru -5.52 2.99 -2.81; Ru -3.46 1.29 -2.78; Ru -7.64 4.83 -2.77; Ru -4.84 5.81 -2.71; O -5.73 2.83 -0.79; O -7.81 4.52 -0.74; O -4.25 6.08 -0.65; Hf -5.89 4.84 -0.08; Zr -9.71 4.91 -0.06; Zr -7.55 1.94 0.00; Hf -4.05 1.94 0.14; O -2.15 2.68 0.31; O -5.75 0.71 0.56; O -7.24 4.23 14.22; Zr -1.82 3.01 14.57; Zr -3.43 0.02 14.77; Zr -5.57 3.05 14.82; Zr -7.24 0.04 14.85; O -5.29 0.90 15.18; O -7.47 2.05 15.49; O -5.15 5.16 15.58; O -9.69 4.61 15.61; O -2.94 1.77 15.74; Ru -5.44 0.66 17.56; Ru -7.50 2.42 17.60; Ru -9.59 4.25 17.65; Ru -4.44 5.88 17.67; Ru -6.97 5.10 17.69; Ru -2.92 1.54 17.71; Ru -4.95 3.30 17.72"}}, "run_times": ["r²SCAN+rVV10 relaxation of the film's bulk crystal in VASP (12 atoms): 830 s on 32 vCPUs (AMD EPYC).", "r²SCAN+rVV10, PBEsol, LDA, RPBE, TASK band edges of the film's bulk crystal in VASP (12 atoms): 117 s on 32 vCPUs (AMD EPYC).", "HSE06 band edges of the film's bulk crystal in VASP (12 atoms): 3,415 s on 32 vCPUs (AMD EPYC).", "r²SCAN+rVV10 Berry phases and PBEsol optical permittivity of the film's bulk crystal in VASP (12 atoms): 938 s on 32 vCPUs (AMD EPYC).", "r²SCAN+rVV10 relaxation of an electrode's bulk crystal in VASP (2 atoms): 217 s on 16 vCPUs (AMD EPYC).", "search for an interface's structure with the learned potential PET-MAD, 4 runs (78 atoms): 348 to 486 s each on 32 vCPUs (AMD EPYC).", "first relaxation of a capacitor with the learned potential PET-MAD, 13 runs (90 to 114 atoms): 12 to 27 s each on 8 vCPUs (AMD EPYC, Intel Xeon).", "r²SCAN+rVV10 relaxation of a capacitor in VASP, with steps from PET-MAD, 13 runs (90 to 114 atoms): 1,007 to 3,159 s each on 32 vCPUs (AMD EPYC, Intel Xeon).", "r²SCAN+rVV10 single point of a capacitor in VASP, with Bader charges by critic2, 3 runs (114 atoms): 701 to 1,155 s each on 32 vCPUs (Intel Xeon).", "PBEsol, LDA, RPBE single points of a capacitor in VASP, 3 runs (114 atoms): 815 to 978 s each on 32 vCPUs (AMD EPYC, Intel Xeon).", "PBEsol single point of a capacitor in VASP, 3 runs (114 atoms): 928 to 1,480 s each on 32 vCPUs (AMD EPYC, Intel Xeon).", "r²SCAN+rVV10 single point of a capacitor with spin in VASP, 3 runs (114 atoms): 1,582 to 2,714 s each on 32 vCPUs (Intel Xeon).", "tighter r²SCAN+rVV10 single point of a capacitor with spin in VASP (114 atoms): 3,652 s on 32 vCPUs (Intel Xeon).", "TASK single point of a capacitor in VASP, 3 runs (114 atoms): 727 to 969 s each on 32 vCPUs (AMD EPYC, Intel Xeon).", "r²SCAN+rVV10 band edges and Berry phase of a crystal that repeats the film's middle in VASP, 3 runs (12 atoms): 73 to 87 s each on 32 vCPUs (AMD EPYC)."]}